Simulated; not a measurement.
{"formula": "Cs2CdGe3Se8", "space_group": "P2_12_12_1", "property": "relaxed structure and ground state", "method": {"name": "r²SCAN-L", "program": "VASP 6.6.1", "in_general": "The crystal is relaxed with density functional theory in VASP, a plane-wave PAW code, using r²SCAN-L, a meta-GGA functional that takes the density's Laplacian in place of the orbitals' kinetic energy, with spin. DFT starts from a learned potential's guess (PET-MAD or PET-OMat) where that lies near the starting structure, and from the starting structure too where the guess goes far. A few collinear magnetic orders are tried wherever a moment survives, and the relaxation keeps the starting symmetry unless such an order lowers it. All this is at 0 K, for perfectly ordered crystals, without zero-point energy, spin–orbit coupling, a Hubbard U or long-range dispersion forces. VASP gives the energies, forces and stresses, and our own optimiser moves the atoms and the cell, with the stress corrected for the finite cutoff. With moments it converges badly in VASP at these settings. In our tests on 16 small magnets a tenth of its runs failed, and only four crystals had a result after four or more hours on 16 CPUs. Four elements that it doesn't take here converged in it to energies that seem too low by over 0.1 eV per atom, and a compound could do the same.", "caveats": ["In our tests this functional took one or more elements, which it isn't run on, to energies that seem too low by over 0.1 eV per atom. A compound could do the same."]}, "values": {"volume_Å3_per_atom": 33.02, "density_g_per_cm3": 4.41, "formation_energy_eV_per_atom": -0.72, "band_gap_eV": 1.75, "least_direct_gap_eV": 1.76, "magnetic_order": "none"}, "structure": {"cell": {"a": 7.787, "b": 13.158, "c": 18.046}, "sites": [["Cs", "4a", 0.218, 0.2001, 0.3471], ["Cs", "4a", 0.245, 0.123, 0.9476], ["Cd", "4a", 0.0175, -0.0016, 0.6515], ["Ge", "4a", 0.0197, 0.532, 0.3451], ["Ge", "4a", 0.2303, 0.5503, 0.6773], ["Ge", "4a", 0.2449, 0.5552, 0.018], ["Se", "4a", 0.002, 0.923, 0.2638], ["Se", "4a", 0, 0.4119, 0.4479], ["Se", "4a", 0.0062, 0.1245, 0.7673], ["Se", "4a", 0.0094, 0.1179, 0.5309], ["Se", "4a", 0.204, 0.3749, 0.6389], ["Se", "4a", 0.2246, 0.1345, 0.1512], ["Se", "4a", 0.2348, 0.379, 0.0546], ["Se", "4a", 0.239, 0.3654, 0.843]], "relaxed_in": "r²SCAN-L", "starting_structure": "a measured one from the Crystallography Open Database", "before_relaxation": {"space_group": "P2_12_12_1", "cell": {"a": 7.705, "b": 12.682, "c": 17.821}, "sites": [["Cs", "4a", 0.2319, 0.1877, 0.3469], ["Cs", "4a", 0.2455, 0.1227, 0.9483], ["Cd", "4a", 0.0206, 0.0009, 0.6529], ["Ge", "4a", 0.0205, 0.527, 0.3455], ["Ge", "4a", 0.2355, 0.5508, 0.6759], ["Ge", "4a", 0.2397, 0.5618, 0.0166], ["Se", "4a", 0.002, 0.9136, 0.2626], ["Se", "4a", 0.0029, 0.4026, 0.4477], ["Se", "4a", 0.0079, 0.1244, 0.7716], ["Se", "4a", 0.0149, 0.1254, 0.5337], ["Se", "4a", 0.2187, 0.3691, 0.6398], ["Se", "4a", 0.2219, 0.1349, 0.1502], ["Se", "4a", 0.2316, 0.3803, 0.0514], ["Se", "4a", 0.2381, 0.3667, 0.8421]]}}, "measured": ["Measured at an unlisted temperature: a = 7.705 Å, b = 12.682 Å and c = 17.821 Å (Morris et al., Chemistry of Materials, 2013; COD 4001810). The relaxed volume is 6.2% larger. In the measured cell, the relaxed fractional coordinates put every atom within 0.19 Å of its measured place. One Cs atom's nearest Cs in the measured crystal lies at 4.33 Å, and in the relaxed one those two lie 4.63 Å apart. Either the calculation or the measurement may be at fault, since published coordinates are often much less sure than the cell."], "notes_on_the_results": {"notes": ["Relaxed Cs₂CdGe₃Se₈: space group P2_12_12_1, 56 atoms in the primitive cell, 33.02 Å³ per atom, 4.41 g/cm³", "Neighbours: Cs1 has 9 Se at 3.64 to 4.29 Å [1 more Se at 4.55 Å]. Cs2 has 9 Se at 3.68 to 4.00 Å. Cd has 4 Se (2 at 2.66, 1 at 2.67 and 1 at 2.69 Å) [CdSe₄ tetrahedron, angles 98 to 116°]. Ge1, Ge2 and Ge3 have 4 Se at 2.31 to 2.44 Å [GeSe₄ tetrahedron, angles 97 to 117°]. Se1 and Se7 have 2 Ge at 2.39 to 2.44 Å (83 to 102° apart) and 3 Cs at 3.81 to 4.29 Å. Se2 and Se5 have 2 Ge at 2.39 to 2.44 Å (83 to 103° apart) and 2 Cs at 3.74 to 4.13 Å. Se3 and Se6 have 1 Ge at 2.31 to 2.33 Å, 1 Cd at 2.66 to 2.67 Å (Ge–Se–Cd 96 to 104°) and 2 Cs at 3.64 to 3.82 Å. Se4 has 1 Ge at 2.32 Å, 1 Cd at 2.69 Å (Ge–Se–Cd 97°) and 3 Cs (1 at 3.85, 1 at 3.97 and 1 at 4.00 Å). Se8 has 1 Ge at 2.31 Å, 1 Cd at 2.66 Å (Ge–Se–Cd 103°) and 1 Cs at 3.71 Å. The shortest Ge–Ge distance is 3.20 Å and Cd–Ge 3.71 Å.", "Formation energy: −0.720 eV per atom, from bcc Cs (space group Im-3m), hcp Cd (space group P6_3/mmc), Ge (space group Fd-3m) and trigonal Se (space group P3_121).", "Magnetism: no moments survive from a start with parallel spins.", "Band gap (r²SCAN-L): 1.75 eV, indirect, from a point near k = (0, 0.33, 0) to Γ. At their nearest, the two edges' k-points lie 0.16 Å⁻¹ apart. The least direct gap is 1.76 eV, at Γ. Here k is in the reciprocal axes of the conventional cell."]}, "run_times": {"this_calculation": ["The learned potential PET-MAD, first guess at the structure, which DFT may not use (56 atoms): 22 s on 4 vCPUs (AMD EPYC).", "VASP, r²SCAN-L single point, 2 runs (56 atoms): 54 min (12 k-points) and 85 min (4 k-points, spin-polarised, light settings) on 16 vCPUs (AMD EPYC).", "The learned potential PET-OMat, finite-difference Hessian to precondition DFT's relaxation (56 atoms): 22 s on 4 vCPUs (AMD EPYC).", "VASP, r²SCAN-L relaxation (56 atoms, 4 k-points, 14 steps): 3.2 h on 32 vCPUs (AMD EPYC).", "VASP, r²SCAN-L single point with band energies (56 atoms, 6 k-points, bands at 49 k-points): 2.4 h on 16 vCPUs (AMD EPYC).", "Together these used 180 vCPU-hours."]}}